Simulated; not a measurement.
{"formula": "Rb3CeY3Se8", "space_group": "R-3m", "property": "spin–orbit splittings at the band edges", "method": {"name": "r²SCAN with spin–orbit coupling", "program": "dft", "known_error": "In our tests on 11 semiconductors with no atom heavier than tellurium, r²SCAN's split-off energies were typically 5% under the measured ones (in Carrier and Wei, arXiv:cond-mat/0403409), while its gaps are usually too narrow, and its spin splittings have had only one test against measurement (Sakano et al., arXiv:1205.3005)."}, "notes": ["The bands, and so the gap, were made self-consistent with spin–orbit coupling, with no atom moved.", "The crystal has an inversion, which with time reversal keeps every level twofold, so no band's spins are split.", "Coordinates of k are in the reciprocal axes of the conventional cell.", "The remaining notes are on the crystal's structure and ground state.", "r²SCAN leaves the 4f electron of trivalent Ce at the Fermi level, which can make an insulator a metal. A partly filled 4f shell has several states in r²SCAN, and a calculation can end in one that is up to 0.1 eV per atom above the lowest."], "caution": "Some of these results are doubtful; see the notes after them.", "values": {"r²SCAN_gap_without_the_coupling_eV": 1.1, "r²SCAN_gap_with_the_coupling_eV": 0.94, "valence_top_at": "Γ", "conduction_bottom_at": "zone-boundary point k = (0, 0.5, 1)", "valence_spin_splitting_meV": 0, "valence_spin_splitting_coefficient_α_eV_Å": 0, "conduction_spin_splitting_meV": 0, "conduction_spin_splitting_coefficient_α_eV_Å": 0}, "structure": {"cell": {"a": 8.345, "c": 23.984}, "sites": [["Rb", "9d", 0.5, 0, 0.5], ["Ce", "3a", 0, 0, 0], ["Y", "9e", 0.5, 0, 0], ["Se", "6c", 0, 0, 0.2679], ["Se", "18h", 0.1664, 0.8336, 0.065]], "relaxed_in": "r²SCAN+rVV10", "starting_structure": "a calculated one from the Alexandria database"}, "ground_state": {"method": "r²SCAN+rVV10", "program": "dft", "energy_above_hull_meV_per_atom": 26, "magnetic_order": "none"}, "notes_on_the_results": {"notes": ["Without the coupling, the valence edge at Γ has three levels within 326 meV. With it, the second pair of levels there lies 141 meV lower than the first, and the third 448 meV lower. The closest fit to one threefold level has a split-off energy of 235 meV. That doesn't count as a value, since levels so far apart may be unrelated, and fit by chance.", "Without the coupling, the conduction edge isn't a threefold level that lies clear of the other bands, so it gets no split-off energy.", "The remaining notes are on the crystal's structure and ground state.", "At its size, the gap in r²SCAN+rVV10 is typically 20 to 40% too narrow, by our tests, and can be under half the real one.", "Its Ce comes out tetravalent, with no moment, which is doubtful in a compound without N, O, F or Cl: in our tests Ce was trivalent in all 30 such compounds that had a gap and a measured structure, though most of their formulas ask for that. So the real crystal, if it exists, may have moments on Ce, and then a narrower gap or none, whatever the method's usual error."]}, "run_times": {"this_property": ["r²SCAN single point, 2 runs (15 atoms): 24 s (108 k-points) and 26 s (25 k-points) on 4 vCPUs (Intel Xeon).", "r²SCAN single point with band energies (15 atoms, 25 k-points, bands at 29 k-points): 16 s on 16 vCPUs (Intel Xeon).", "r²SCAN single point with band energies (15 atoms, 25 k-points, bands at 6 k-points): 16 s on 4 vCPUs (Intel Xeon).", "r²SCAN+SOC single point with band energies (15 atoms, 25 k-points, with a search for the band edges over many further k-points): 20 s on 16 vCPUs (Intel Xeon).", "Together these used 14 vCPU-minutes."]}}